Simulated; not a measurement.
{"formula": "BaUON2", "space_group": "P4/mmm", "property": "band gap", "method": {"name": "HSE06, without phonons or spin–orbit coupling, but for the values that name the coupling", "program": "dft", "known_error": "In our three tests on gaps that end in an empty f level, HSE06 without spin–orbit coupling lay 0 to 1.1 eV above the measured optical gap."}, "notes": ["The change that spin–orbit coupling makes to the gap is from HSE06 made self-consistent with it.", "The remaining notes are on the crystal's structure and ground state.", "In our tests against measurement, r²SCAN bound U₂N₃ too strongly, by 0.12 to 0.15 eV per atom, though it had UN's formation energy right.", "The ground state's two gaps alone don't show whether spin–orbit coupling has inverted the bands."], "structure": {"cell": {"a": 4.257, "c": 4.461}, "sites": [["Ba", "1a", 0, 0, 0], ["U", "1d", 0.5, 0.5, 0.5], ["O", "1c", 0.5, 0.5, 0], ["N", "2e", 0, 0.5, 0.5]], "relaxed_in": "r²SCAN", "starting_structure": "a calculated one from the Alexandria database"}, "values": {"band_gap_eV": 1.44, "gap_type": "direct", "valence_top_at": "A", "conduction_bottom_at": "A", "least_direct_gap_eV": 1.44, "band_gap_with_spin_orbit_eV": 1.13, "least_direct_gap_with_spin_orbit_eV": 1.13}, "ground_state": {"method": "r²SCAN", "program": "dft", "energy_above_hull_meV_per_atom": 0, "band_gap_eV": 0.72, "band_gap_with_spin_orbit_eV": 0.44, "magnetic_order": "none"}, "run_times": {"this_property": ["HSE06 single point with band energies (5 atoms, 216 k-points, bands at 3 k-points): 32 s on 16 vCPUs (Intel Xeon).", "HSE06+SOC single point with band energies (5 atoms, 216 k-points, bands at 1 k-point): 2.0 min on 16 vCPUs (Intel Xeon).", "Together these used 40 vCPU-minutes."]}}